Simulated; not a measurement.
{"formula": "Y3CuO6", "space_group": "P-1", "property": "dielectric response", "method": {"name": "r²SCAN perturbation theory, at 0 K", "program": "dft"}, "notes": ["In our tests on crystals that have gaps under 1.5 eV and no Pb or Bi, the electronic permittivity was up to 40% off.", "Our six compounds of Cu had electronic permittivities 15 to 38% too high.", "The indices and the reflectance, at normal incidence, hold well below the gap and above the vibrations, and the polarisability is by Clausius and Mossotti's relation. A single permittivity is a mean over directions, and the single index and the reflectance follow from the mean electronic permittivity. The principal indices are listed lowest first, and the birefringence is their spread.", "Tensors have x along a and y in the plane of a and b, and a Born tensor is that of the atom at its site's listed position, with a row for each direction of the field. An element's sites are numbered in the structure's order.", "The listed frequencies are harmonic, at Γ and transverse, with each degenerate set given once. Stability away from Γ wasn't calculated.", "The remaining notes are on the crystal's structure and ground state.", "In our tests on oxides and fluorides of Cu or Ag that is beyond divalent, the gap in r²SCAN was typically 45 to 65% narrower than HSE06's, which may itself be too wide."], "caution": "Some of these results are doubtful; see the notes after them.", "values": {"static_permittivity": 16.0, "electronic_permittivity": 5.21, "ionic_permittivity": 10.8, "refractive_index": 2.28, "principal_refractive_indices": [2.002, 2.338, 2.479], "birefringence": 0.477, "reflectance_below_the_gap": 0.153, "electronic_polarisability_Å3_per_formula_unit": 17.9, "static_permittivity_tensor": [[12.2, 0, -1.1], [0, 17.7, 3.0], [-1.1, 3.0, 18.0]], "electronic_permittivity_tensor": [[4.5, 0.16, -0.69], [0.16, 6.13, 0.01], [-0.69, 0.01, 4.99]], "born_charges_e": [{"site": "Y1", "mean": 3.92, "tensor": [[4.23, 0.33, -0.53], [0.02, 3.21, -0.33], [0.02, -0.81, 4.33]]}, {"site": "Y2", "mean": 3.98, "tensor": [[3.51, -0.11, 0.14], [0.13, 4.63, 0.02], [0.05, 0.44, 3.79]]}, {"site": "Cu", "mean": 1.59, "tensor": [[1.03, 0.07, -0.43], [0.05, 2.35, 0.39], [-0.63, 0.35, 1.38]]}, {"site": "O1", "mean": -2.07, "tensor": [[-1.88, 0.19, 0.2], [0.3, -2.23, -0.45], [0.22, -0.31, -2.09]]}, {"site": "O2", "mean": -2.03, "tensor": [[-1.83, -0.33, -0.12], [-0.57, -2.56, 0.53], [-0.03, 0.29, -1.7]]}, {"site": "O3", "mean": -2.64, "tensor": [[-2.43, 0.05, 0.26], [0.11, -2.62, -0.12], [0.06, -0.2, -2.86]]}], "infrared_active_frequencies_cm-1": [98, 148, 183, 191, 221, 278, 334, 337, 364, 375, 387, 456, 484, 561, 639], "permittivity_that_each_adds": [2.58, 0.14, 0.39, 0.76, 0.87, 0.39, 1.62, 1.83, 0.33, 0.33, 0.11, 0.42, 0.63, 0.3, 0.07], "other_optical_frequencies_cm-1": [143, 162, 253, 272, 294, 366, 376, 410, 467, 514, 621, 627], "highest_polar_longitudinal_frequency_cm-1": 674}, "structure": {"cell": {"a": 3.579, "b": 5.394, "c": 6.826, "alpha": 91.11, "beta": 102.29, "gamma": 91.53}, "sites": [["Y", "1a", 0, 0, 0], ["Y", "2i", 0.3908, 0.468, 0.73], ["Cu", "1b", 0, 0, 0.5], ["O", "2i", 0.1236, 0.8049, 0.302], ["O", "2i", 0.1499, 0.2904, 0.388], ["O", "2i", 0.4798, 0.7428, 0.9788]], "relaxed_in": "r²SCAN", "starting_structure": "a calculated one from the Open Quantum Materials Database"}, "ground_state": {"method": "r²SCAN", "program": "dft", "energy_above_hull_meV_per_atom": 20, "magnetic_order": "none"}, "notes_on_the_results": {"notes": ["The k-mesh may be coarse for the vibrations. It wasn't refined further, since a small error in their forces would change the static permittivity by under 4%.", "The least direct gap is only 1.32 eV in r²SCAN, whose gaps are usually too narrow, so the electronic permittivity and the figures that follow from it may be too large. In our tests r²SCAN's ε∞ was 7% above measurement in GaAs, but 29% in Cu₂O, whose band edge has d states.", "Of the 10.8 that the ions add to the mean permittivity, 2.58 comes from the vibration at 98 cm⁻¹ (kinetic energy 68% Y and 23% O), 1.83 from that at 337 cm⁻¹ (78% O and 16% Y) and 1.62 from that at 334 cm⁻¹ (74% O and 16% Y). The polar vibrations' mean frequency, weighted by what each adds and taken over inverse squares, is 170 cm⁻¹.", "The lowest optical vibration's kinetic energy is 68% Y and 23% O, and the highest one's 80% O and 20% Cu.", "The structure's symmetry forbids piezoelectricity."], "on_the_method": {"known_error": "In our tests against measurements, in r²SCAN, electronic permittivities over 5, in transition metals' compounds, were typically 16% too high (12 crystals), and static ones under 20 in those compounds were 13% off (10, mostly measured at room temperature)."}}, "run_times": {"this_property": ["r²SCAN DFPT Γ-point phonons, permittivity and Born charges with their ground state (10 atoms, 192 k-points, further k-points of its own for the field's response): 38 s on 16 vCPUs (Intel Xeon)."]}}